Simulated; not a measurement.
{"formula": "Ti2Ni9Pt", "space_group": "P4/mmm", "property": "a calculation that gave no result", "of": {"calculation": "magnetocrystalline anisotropy", "settings": {"functional": "r2SCAN", "self-consistent": false}}, "method": {"name": "magnetocrystalline anisotropy, for the crystal as relaxed in r²SCAN", "program": "dft"}, "caution": "The crystal's structure or ground state is in some doubt; see the notes after the results.", "structure": {"cell": {"a": 3.581, "c": 10.793}, "sites": [["Ti", "2g", 0, 0, 0.3334], ["Ni", "1c", 0.5, 0.5, 0], ["Ni", "2e", 0, 0.5, 0.5], ["Ni", "2h", 0.5, 0.5, 0.3362], ["Ni", "4i", 0, 0.5, 0.1723], ["Pt", "1a", 0, 0, 0]], "relaxed_in": "r²SCAN", "starting_structure": "a calculated one from the Alexandria database"}, "ground_state": {"method": "r²SCAN", "program": "dft", "energy_above_hull_meV_per_atom": 82, "magnetic_order": "ferromagnetic", "kind_of_order_is_decided_in_this_method": false}, "notes_on_the_results": {"notes": ["The anisotropy is not settled, since the finest k-mesh gives K = −0.98 MJ/m³, but only to within about 0.41. Spin–orbit coupling is added to the collinear state by second variation. In r²SCAN the spin moments within atomic spheres are Ti −0.07, Ni1 0.22, Ni3 0.05, Ni4 0.30, Pt 0.14 μB. The net spin moment gives μ₀M = 0.11 T. The magnetic atoms are taken to be those of Ni1, Ni4 and Pt. The finest k-mesh has 7,776 points, with 85 empty bands and a smearing of 0.1 eV.", "The remaining notes are on the crystal's structure and ground state.", "The magnetic order is undecided, since the lowest states are too close to rank with confidence. DFT often gives a metal weak moments that the real one lacks, so this one's may not be real."]}, "run_times": {"this_calculation": ["r²SCAN single point with force-theorem magnetic anisotropy (12 atoms, 288 k-points, spin-polarised): 5.4 min on 4 vCPUs (Intel Xeon).", "r²SCAN single point with force-theorem magnetic anisotropy, 2 runs (12 atoms, 288 k-points, spin-polarised): 2.1 min (2,304-point k-mesh for the non-self-consistent bands) and 8.2 min (7,776-point k-mesh for the non-self-consistent bands) on 16 vCPUs (Intel Xeon).", "pymatgen, Ewald sums of magnetic dipoles: 1 s on 4 vCPUs (AMD EPYC).", "Together these used 3.1 vCPU-hours."]}}